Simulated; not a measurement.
{"formula": "Ho3CuSnS7", "space_group": "P6_3", "property": "Mössbauer parameters", "of": {"nucleus": "119Sn"}, "method": {"name": "r²SCAN", "program": "our DFT code", "known_error": "In our tests its isomer shifts missed 27 measured ones by 0.12 mm/s on average, and its splittings were typically a quarter off, and too large for tin(II)."}, "notes": ["The parameters are for atoms at rest. Velocities are for the γ ray of 23.87 keV. The splitting has the sign of eQVzz, for the excited level's tabulated quadrupole moment Q of −132 mb (Stone, IAEA, INDC(NDS)-0833, 2021).", "The isomer shift is against CaSnO₃ or SnO₂, from the density at the nucleus by a straight line that is fitted to the measured shifts of 27 sites. How well it ranks similar crystals hasn't been tested. Any hyperfine field from the 4f moments of Ho is left out.", "Spin–orbit coupling is left out, which can move the gradients at and beside Sn. In our tests it moved some heavy elements' by next to nothing, and Bi's in Bi₂Se₃ by over half.", "The remaining notes are on the crystal's structure and ground state.", "Ho is calculated as trivalent, with its 4f electrons held in the core, so their moment and levels are left out. Its PAW file is pslibrary's, regenerated with an added f projector that was set by agreement with VASP.", "r²SCAN puts Cu's and Ag's filled d levels too high, so such a compound's gap is typically 0.6 to 1.1 eV too narrow, and can close.", "The ground state's values with spin–orbit coupling are our DFT code's without it, plus the changes that VASP finds in r²SCAN, since our DFT code can't add it with our PAW files that hold 4f electrons in the core."], "structure": {"cell": {"a": 9.67, "c": 6.24}, "sites": [["Ho", "6c", 0.1542, 0.3603, 0], ["Cu", "2a", 0, 0, 0.1189], ["Sn", "2b", "1/3", "2/3", 0.4354], ["S", "2b", "1/3", "2/3", 0.8172], ["S", "6c", 0.082, 0.5599, 0.2533], ["S", "6c", 0.1178, 0.2621, 0.5842]], "relaxed_in": "r²SCAN", "starting_structure": "a calculated one from the Materials Project"}, "values": {"sites": {"Sn": {"isomer_shift_mm_per_s": 1.38, "quadrupole_splitting_mm_per_s": 0.28, "Vzz_1e21_V_per_m2": -3.41, "asymmetry": 0, "Vzz_axis": "along c (towards a neighbouring S)"}}}, "ground_state": {"method": "r²SCAN", "program": "our DFT code", "energy_above_hull_meV_per_atom": 21, "magnetic_order_without_4f_moments": "none"}, "notes_on_the_results": {"notes": ["By Löwdin's projections, Sn's valence shell holds 1.16 s and 1.97 p electrons, of which the p orbital along the axis of Vzz holds 0.67 electrons, and the two across it 0.65 each on average. These counts move charge from anions to cations, so they compare only between sites with like neighbours, and to about 0.03 electron. In our tests an imbalance of under 0.2 electron followed the gradient poorly. In a few test crystals an s electron was worth about +3.6 mm/s of shift, and a p electron −0.4."]}, "run_times": {"this_property": ["Our DFT code, r²SCAN single point with electric field gradients (24 atoms, 96 k-points): 47 s on 4 vCPUs (AMD EPYC).", "Our DFT code, r²SCAN single point (24 atoms, 96 k-points): 68 s on 4 vCPUs (AMD EPYC).", "Together these used 7.7 vCPU-minutes."]}}